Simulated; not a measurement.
{"layers_of": "CHC", "formula": "C2H", "series": "Only the coverage changes.", "face": "θ-CuAl₂(001)", "about": "Part of a network of reactions for the thermal atomic layer deposition of CuAl2 on itself. The slab was cut from the crystal at rev-vdW-DF2's lattice (a = 6.044, c = 4.870 Å), and is 7.1 Å thick, with its lowest 55% of atoms held and Al outermost. In rev-vdW-DF2 it had the lowest surface energy of 29 endings of 9 low-index faces that aren't polar, each in its smallest cell, at chemical potentials midway between those of the film's equilibria with its two neighbouring solids. In rev-vdW-DF2's tests of this slab with Cl, CO and an adatom, a finer k-mesh than the energies' moved an energy of adsorption by up to 0.07 eV (5.8%), a wider cell (where the site was the same) by 0.02 eV (1.8%), and more held layers by 0.10 eV (8.0%), where the percentages are of those energies' mean size. The film is taken to be this form of the crystal, though it may grow in another, or be amorphous.", "method": "Plane-wave PAW DFT in our DFT code. rev-vdW-DF2 made the structures and vibrations, from starts that learned potentials proposed, and r²SCAN+rVV10, optB88-vdW and RPBE are single points on those structures. optB88-vdW is close kin to rev-vdW-DF2, so their agreement shows little. RPBE has no dispersion, so it binds large fragments too weakly, to the slab and to each other. A star marks what is adsorbed. Energies are electronic, with no zero-point energy unless they say so. PET-MAD ran with D3 dispersion. The slab is Al64Cu24, with its lowest 48 atoms held, in a cell of 1.46 nm² by 25 Å, with a dipole correction. Its k-mesh is 3×3 for structures and 3×3 for energies, which are extrapolated from a Gaussian smearing of 0.2 eV. Each energy had a search for lower electronic states. rev-vdW-DF2's also tested for a magnet, and the other methods have spin only where it found one. Each layer is the lowest that was found with every copy whole and touching the slab, and with no atom of the slab over about 1.8 Å from its site. It has to repeat with the cell, so an order that doesn't fit is missed. Copies may not come within bonding distance, of about 1.25 single bonds, except by metal, Si or B atoms, or as bare P. Nothing here tests a layer against breaking up, or against a compound of the film.", "known_errors": ["Against 9 binding energies of H, O and small molecules on Ru, Rh and Ir, derived from measurements, the mean absolute error was 0.33 eV (29% of the mean size) in rev-vdW-DF2, 0.49 (43%) in r²SCAN+rVV10, 0.33 (29%) in optB88-vdW and 0.29 (25%) in RPBE. In rev-vdW-DF2, all of them were too strong. RPBE's error is mostly that of NH₃ and two alkanes, which it binds too weakly or not at all. In rev-vdW-DF2, 7 differences between them of over 0.2 eV (0.61 on average) were 25% off, and 100% had the right sign. So rev-vdW-DF2 missed our pass mark (0.2 eV and 25%, with differences under 50% off and 85% right in sign). Trends between faces are barely tested. No measured case had a halogen, a precursor or a large ligand, or was on Mo or a compound.", "Against the 7 densest layers seen in vacuum on Ru and Rh, the mean absolute error was 0.10 of a layer (17% of the mean size) in rev-vdW-DF2, 0.14 (23%) in r²SCAN+rVV10, 0.10 (17%) in optB88-vdW and 0.08 (14%) in RPBE. Ours end where one more molecule binds by under 30 kT, partly at assumed temperatures, and Cl's and Br's were 56% and 31% too dense in rev-vdW-DF2, though slow sticking may limit the measured ones. Against 2 measured falls of binding with coverage on Ru, the mean absolute error was 0.18 eV (41% of the mean size) in rev-vdW-DF2, 0.15 (34%) in r²SCAN+rVV10, 0.18 (40%) in optB88-vdW and 0.07 (16%) in RPBE. So rev-vdW-DF2 met our pass mark (20% in the layers, and 0.2 eV and 50% in the falls). No measured case was of a large ligand, or on Mo or a compound.", "For 42 random fragments and faces, a search twice as long from another seed differed by 0.010 eV a copy on average over 216 counts (4% of their mean change with coverage), and 0.24 at worst, where no atom of the slab had moved by over 0.8 Å. Where one had, it was 0.037 eV a copy on average over 69 counts (11% of their mean change with coverage), and 0.23 at worst.", "In 54 random cases with no spin in the narrower cells, VASP's r²SCAN+rVV10 gave the changes in a copy's mean energy with coverage within 0.011 eV of this program's on average (2.4% of their mean size), and 0.05 eV at worst."], "search": "At each count the learned potential PET-MAD began 80 to 128 relaxations, of ordered and random arrangements and of changes to the lowest. Another learned potential also ranked the lowest, with short anneals. DFT relaxed up to 4 of each count, and a lower one may exist.", "reaction": "2 CH4(g) → CHC* + 3.5 H2(g)", "how_to_read": "A further copy's energy is the mean for those added since the row before. Structures have z from the clean slab's highest atom. Distances between copies leave out H. Only the last listed copy vibrates, with everything else still, and it needn't be a typical one.", "clean_face_in_rev-vdW-DF2": {"sides_Å": [[12.09, 0.0], [0.0, 12.09]], "repeats_of_its_smallest_cell": 4, "work_function_eV": 4.06, "highest_atoms_Å": "Al 0.95 2.08 -2.29; Al 0.95 8.12 -2.29; Al 6.99 2.08 -2.29; Al 6.99 8.12 -2.29; Al 2.08 5.10 -2.29; Al 2.08 11.14 -2.29; Al 8.12 5.10 -2.29; Al 8.12 11.14 -2.29; Al 3.97 0.94 -2.29; Al 3.97 6.99 -2.29; Al 10.01 0.95 -2.29; Al 10.01 6.99 -2.29; Al 5.10 3.97 -2.29; Al 5.10 10.01 -2.29; Al 11.14 3.97 -2.29; Al 11.14 10.01 -2.29; Cu 3.02 3.02 -0.98; Cu 3.02 9.07 -0.98; Cu 9.07 3.02 -0.98; Cu 9.07 9.07 -0.98; Cu 0.00 0.00 -0.98; Cu 0.00 6.04 -0.98; Cu 6.05 0.00 -0.98; Cu 6.04 6.05 -0.98; Al 3.95 5.12 0.00; Al 3.95 11.16 0.00; Al 9.99 5.12 0.00; Al 9.99 11.16 0.00; Al 5.12 2.09 0.00; Al 5.12 8.14 0.00; Al 11.16 2.09 0.00; Al 11.16 8.14 0.00; Al 0.93 3.95 0.00; Al 0.92 9.99 0.00; Al 6.97 3.95 0.00; Al 6.97 9.99 0.00; Al 2.10 0.93 0.00; Al 2.10 6.97 0.00; Al 8.14 0.93 0.00; Al 8.14 6.97 0.00"}, "layers": [{"copies": 1, "per_nm²": 0.7, "each_further_copy_eV": {"rev-vdW-DF2": 3.32, "r²SCAN+rVV10": 3.79, "optB88-vdW": 3.21, "RPBE": 3.84, "range": "0.63 eV, 18% of their mean size (0.58 eV without RPBE)", "signs": "agree"}, "in_rev-vdW-DF2": {"copies_by_their_bonds": {"C to 2 Al; C to 3 Al and 1 Cu": 1}, "bonds_to_the_slab_Å": {"C–Al": "2.01 to 2.54", "C–Cu": "2.03"}, "mean_bader_charge_e": -2.63, "work_function_eV": 4.09, "largest_move_of_a_slab_atom_Å": 0.57, "the_last_copy's_wavenumbers_cm-1": "309 384 401 419 464 687 974 1030 2959", "structure_Å": "C 8.66 2.91 0.87; C 9.97 3.12 1.52; H 10.05 3.08 2.61"}}, {"copies": 4, "per_nm²": 2.7, "mean_of_all_copies_eV": {"rev-vdW-DF2": 3.33, "r²SCAN+rVV10": 3.59, "optB88-vdW": 3.21, "RPBE": 3.94}, "in_rev-vdW-DF2": {"copies_by_their_bonds": {"C to 2 Al; C to 3 Al": 2, "C to 3 Al; C to 4 Al": 1, "C to 2 Al; C to 3 Al and 1 Cu": 1}, "bonds_to_the_slab_Å": {"C–Al": "1.96 to 2.40", "C–Cu": "2.20"}, "to_the_nearest_other_copy_Å": "3.53 to 3.84", "mean_bader_charge_e": -2.72, "work_function_eV": 3.93, "largest_move_of_a_slab_atom_Å": 1.09, "the_last_copy_is_bonded": "C to 2 Al; C to 3 Al and 1 Cu", "the_last_copy's_wavenumbers_cm-1": "266 317 415 504 559 698 912 1029 2973", "structure_Å": "C 1.00 8.25 -0.08; C 0.16 9.02 0.96; H 0.41 8.84 2.02; C 8.77 5.78 1.21; C 10.01 6.21 1.69; H 10.47 5.79 2.61; C 9.29 -0.63 1.21; C 9.53 0.71 1.57; H 8.84 1.25 2.26; C 4.39 7.21 -0.09; C 3.79 6.39 1.02; H 3.89 6.75 2.05"}}, {"copies": 6, "per_nm²": 4.1, "mean_of_all_copies_eV": {"rev-vdW-DF2": 3.35, "r²SCAN+rVV10": 3.64, "optB88-vdW": 3.2, "RPBE": 3.96}, "in_rev-vdW-DF2": {"copies_by_their_bonds": {"C to 2 Al; C to 3 Al": 2, "C to 1 Al; C to 2 Al": 2, "C to 2 Al; C to 2 Al and 2 Cu": 2}, "bonds_to_the_slab_Å": {"C–Al": "1.96 to 2.17", "C–Cu": "2.32 to 2.36"}, "to_the_nearest_other_copy_Å": "3.21 to 3.82", "mean_bader_charge_e": -2.42, "work_function_eV": 4.14, "largest_move_of_a_slab_atom_Å": 1.06, "the_last_copy_is_bonded": "C to 2 Al; C to 2 Al and 2 Cu", "the_last_copy's_wavenumbers_cm-1": "245 348 416 493 544 729 987 1082 2875", "structure_Å": "C 8.61 5.92 1.24; C 9.91 6.27 1.65; H 10.43 5.73 2.47; C 3.78 12.06 1.31; C 4.22 13.03 2.14; H 4.77 12.82 3.07; C 1.13 1.91 -0.23; C 0.61 2.65 0.93; H 0.98 2.30 1.91; C 9.83 12.06 1.31; C 10.26 13.03 2.14; H 10.82 12.82 3.07; C 2.57 5.92 1.24; C 3.87 6.27 1.65; H 4.39 5.73 2.47; C 7.17 1.90 -0.23; C 6.65 2.65 0.93; H 7.02 2.30 1.91"}}, {"copies": 8, "per_nm²": 5.5, "mean_of_all_copies_eV": {"rev-vdW-DF2": 3.3, "r²SCAN+rVV10": 3.53, "optB88-vdW": 3.17, "RPBE": 3.97}, "in_rev-vdW-DF2": {"copies_by_their_bonds": {"C to 2 Al; C to 3 Al": 4, "C to 3 Al; C to 4 Al and 1 Cu": 3, "C to 3 Al; C to 3 Al and 1 Cu": 1}, "bonds_to_the_slab_Å": {"C–Al": "1.97 to 2.51", "C–Cu": "2.18 to 2.26"}, "to_the_nearest_other_copy_Å": "3.56 to 3.72", "mean_bader_charge_e": -2.86, "work_function_eV": 3.76, "largest_move_of_a_slab_atom_Å": 1.32, "the_last_copy_is_bonded": "C to 2 Al; C to 3 Al", "the_last_copy's_wavenumbers_cm-1": "261 323 369 433 482 683 1079 1216 2857", "structure_Å": "C 6.82 1.84 -0.14; C 6.29 2.77 0.99; H 6.53 2.48 2.03; C 0.79 7.89 -0.14; C 0.24 8.82 0.96; H 0.47 8.53 2.01; C 1.19 2.30 -0.15; C 0.25 2.84 0.97; H 0.56 2.60 2.01; C 9.03 5.39 1.19; C 10.23 5.93 1.69; H 10.65 5.61 2.67; C 2.99 11.43 1.19; C 4.18 11.96 1.72; H 4.58 11.63 2.69; C 9.29 -0.82 1.21; C 9.62 0.50 1.61; H 8.95 1.06 2.30; C 7.29 8.39 -0.15; C 6.30 8.85 0.98; H 6.62 8.63 2.02; C 3.72 6.07 1.20; C 3.16 4.88 1.72; H 3.47 4.47 2.70"}}, {"copies": 9, "per_nm²": 6.2, "mean_of_all_copies_eV": {"rev-vdW-DF2": 3.35, "r²SCAN+rVV10": 3.6, "optB88-vdW": 3.22, "RPBE": 4.0}, "in_rev-vdW-DF2": {"copies_by_their_bonds": {"C to 2 Al; C to 3 Al": 4, "C to 1 Al; C to 2 Al": 1, "C to 3 Al; C to 3 Al and 1 Cu": 1, "C to 3 Al; C to 4 Al and 1 Cu": 1, "C to 2 Al; C to 3 Al and 1 Cu": 1, "C to 2 Al; C to 4 Al and 1 Cu": 1}, "bonds_to_the_slab_Å": {"C–Al": "1.95 to 2.52", "C–Cu": "2.07 to 2.20"}, "to_the_nearest_other_copy_Å": "3.03 to 3.46", "mean_bader_charge_e": -2.57, "work_function_eV": 3.8, "largest_move_of_a_slab_atom_Å": 1.44, "the_last_copy_is_bonded": "C to 2 Al; C to 4 Al and 1 Cu", "the_last_copy's_wavenumbers_cm-1": "234 367 399 497 542 657 962 1020 2960", "structure_Å": "C 2.04 -2.05 2.05; C 2.70 -2.05 3.08; H 3.24 -2.06 4.02; C 1.34 2.42 -0.21; C 0.39 2.82 0.95; H 0.75 2.59 1.97; C 0.53 7.95 -0.12; C -0.40 8.63 0.91; H -0.13 8.46 1.96; C 9.21 -0.78 1.28; C 9.64 0.50 1.69; H 9.04 1.08 2.42; C 2.94 5.61 1.23; C 3.59 6.74 1.77; H 3.39 7.08 2.80; C 8.95 6.10 1.30; C 10.20 5.62 1.74; H 10.77 6.16 2.52; C 4.55 0.93 -0.11; C 3.78 0.36 0.99; H 3.79 0.86 1.98; C 6.37 8.77 1.44; C 5.77 9.95 1.86; H 6.30 10.62 2.59; C 7.62 2.30 -0.09; C 7.04 3.08 1.03; H 7.08 2.67 2.05"}}, {"copies": 10, "per_nm²": 6.8, "mean_of_all_copies_eV": {"rev-vdW-DF2": 3.47, "r²SCAN+rVV10": 3.73, "optB88-vdW": 3.33, "RPBE": 4.12}, "in_rev-vdW-DF2": {"copies_by_their_bonds": {"C to 3 Al; C to 3 Al and 1 Cu": 3, "C to 2 Al; C to 3 Al": 3, "C to 1 Al": 1, "C to 3 Al; C to 4 Al": 1, "C to 3 Al; C to 4 Al and 1 Cu": 1, "C to 1 Al; C to 2 Al": 1}, "bonds_to_the_slab_Å": {"C–Al": "1.94 to 2.47", "C–Cu": "2.13 to 2.28"}, "to_the_nearest_other_copy_Å": "3.03 to 3.71", "mean_bader_charge_e": -2.55, "work_function_eV": 3.53, "largest_move_of_a_slab_atom_Å": 1.74, "the_last_copy_is_bonded": "C to 1 Al; C to 2 Al", "the_last_copy's_wavenumbers_cm-1": "93 223 252 279 313 607 669 1901 3312", "structure_Å": "C 1.30 2.39 -0.25; C 0.41 2.92 0.92; H 0.78 2.73 1.95; C 2.99 11.48 1.15; C 4.23 11.88 1.67; H 4.64 11.44 2.61; C 9.34 -0.79 1.20; C 9.68 0.52 1.64; H 9.02 1.07 2.35; C 3.82 8.15 2.69; C 3.00 8.71 3.41; H 2.29 9.21 4.04; C 0.98 8.05 0.07; C 0.22 8.91 1.10; H 0.42 8.69 2.16; C 9.22 5.36 1.15; C 10.38 5.93 1.72; H 10.76 5.62 2.72; C 4.44 6.16 0.24; C 3.39 5.25 1.06; H 3.40 5.41 2.15; C 6.92 1.81 -0.13; C 6.42 2.71 1.00; H 6.52 2.31 2.03; C 7.37 8.30 -0.18; C 6.49 8.80 0.99; H 7.02 8.88 1.97; C 6.51 5.56 2.54; C 6.13 6.34 3.43; H 5.86 6.89 4.31"}}, {"copies": 12, "per_nm²": 8.2, "mean_of_all_copies_eV": {"rev-vdW-DF2": 3.53, "r²SCAN+rVV10": 3.83, "optB88-vdW": 3.39, "RPBE": 4.17}, "in_rev-vdW-DF2": {"copies_by_their_bonds": {"C to 2 Al; C to 3 Al": 3, "C to 1 Al": 2, "C to 3 Al; C to 3 Al and 1 Cu": 2, "C to 3 Al; C to 4 Al and 1 Cu": 1, "C to 3 Al; C to 4 Al": 1, "C to 1 Al; C to 2 Al": 1, "C to 2 Al; C to 2 Al and 2 Cu": 1, "C to 2 Al": 1}, "bonds_to_the_slab_Å": {"C–Al": "1.95 to 2.37", "C–Cu": "1.98 to 2.28"}, "to_the_nearest_other_copy_Å": "3.02 to 3.32", "work_function_eV": 3.55, "largest_move_of_a_slab_atom_Å": 1.37, "the_last_copy_is_bonded": "C to 3 Al; C to 3 Al and 1 Cu", "the_last_copy's_wavenumbers_cm-1": "296 360 452 577 640 754 770 1128 2863", "structure_Å": "C 4.46 2.09 2.99; C 4.06 2.05 4.15; H 3.70 2.02 5.16; C 12.19 0.28 0.77; C 10.73 0.23 1.24; H 10.57 0.30 2.33; C 9.07 5.60 1.34; C 9.60 6.85 1.73; H 9.09 7.45 2.51; C 3.78 6.71 0.21; C 2.82 5.85 1.11; H 2.85 6.08 2.19; C -0.15 3.47 1.28; C 0.94 3.12 2.09; H 1.21 3.67 3.01; C 7.09 8.05 -0.31; C 6.47 8.48 0.93; H 6.98 8.21 1.87; C 3.59 8.98 2.62; C 2.95 9.47 3.54; H 2.41 9.89 4.37; C 1.27 8.90 -0.34; C 0.32 9.19 0.85; H 0.74 9.01 1.86; C 5.53 5.07 2.19; C 6.35 5.26 3.10; H 6.98 5.42 3.95; C 7.58 1.85 -0.18; C 7.06 2.63 0.96; H 7.42 2.25 1.96; C 7.90 11.43 1.84; C 7.81 11.98 2.95; H 7.72 12.44 3.91; C 4.13 0.97 -0.02; C 3.14 0.16 0.94; H 3.52 0.06 1.98"}}, {"copies": 14, "per_nm²": 9.6, "mean_of_all_copies_eV": {"rev-vdW-DF2": 3.62, "r²SCAN+rVV10": 3.92, "optB88-vdW": 3.48, "RPBE": 4.26}, "in_rev-vdW-DF2": {"copies_by_their_bonds": {"C to 1 Al": 3, "C to 3 Al; C to 4 Al and 1 Cu": 2, "C to 2 Al; C to 3 Al": 2, "C to 2 Al; C to 3 Al and 1 Cu": 1, "C to 1 Al; C to 3 Al and 1 Cu": 1, "C to 2 Al; C to 2 Al and 1 Cu": 1, "C to 3 Al": 1, "C to 2 Al and 1 Cu; C to 3 Al and 2 Cu": 1, "C to 2 Al": 1, "C to 3 Al; C to 3 Al and 1 Cu": 1}, "bonds_to_the_slab_Å": {"C–Al": "1.94 to 2.54", "C–Cu": "1.97 to 2.24"}, "to_the_nearest_other_copy_Å": "2.97 to 3.24", "work_function_eV": 3.69, "largest_move_of_a_slab_atom_Å": 1.69, "the_last_copy_is_bonded": "C to 1 Al", "the_last_copy's_wavenumbers_cm-1": "87 94 238 269 382 631 663 2003 3349", "structure_Å": "C 5.77 1.04 2.86; C 5.53 0.60 3.97; H 5.33 0.19 4.94; C 12.30 0.20 0.79; C 10.85 0.18 1.26; H 10.68 0.24 2.34; C 9.02 5.54 1.33; C 9.58 6.68 1.89; H 9.09 7.22 2.73; C 4.22 6.51 0.11; C 3.13 5.75 0.99; H 3.12 6.01 2.06; C -0.16 3.39 1.22; C 0.99 3.17 1.99; H 1.21 3.77 2.89; C 7.52 8.19 -0.26; C 6.82 8.33 1.00; H 7.44 8.23 1.91; C 3.66 9.39 1.23; C 2.80 9.92 2.14; H 2.78 9.57 3.19; C 1.11 8.57 -0.38; C 0.32 8.97 0.82; H 0.92 9.02 1.75; C 5.50 3.99 1.91; C 6.05 4.38 2.95; H 6.52 4.69 3.87; C 7.77 1.40 -0.27; C 7.81 2.51 0.70; H 8.37 2.30 1.64; C 8.11 11.08 1.89; C 8.42 11.28 3.06; H 8.68 11.49 4.08; C 4.28 1.33 -0.01; C 3.34 0.52 0.93; H 3.70 0.50 1.98; C 4.91 7.36 3.31; C 4.88 7.18 4.52; H 4.86 7.03 5.58; C 0.47 6.58 2.83; C 1.09 6.29 3.84; H 1.67 6.06 4.71"}}, {"copies": 16, "per_nm²": 10.9, "mean_of_all_copies_eV": {"rev-vdW-DF2": 3.71, "r²SCAN+rVV10": 4.04, "optB88-vdW": 3.55, "RPBE": 4.37}, "in_rev-vdW-DF2": {"copies_by_their_bonds": {"C to 1 Al": 5, "C to 1 Al; C to 2 Al": 3, "C to 2 Al; C to 3 Al and 2 Cu": 2, "C to 3 Al; C to 4 Al and 1 Cu": 2, "C to 3 Al; C to 3 Al and 1 Cu": 2, "C to 2 Al and 2 Cu; C to 3 Al": 1, "C to 2 Al; C to 3 Al and 1 Cu": 1}, "bonds_to_the_slab_Å": {"C–Al": "1.95 to 2.52", "C–Cu": "2.01 to 2.33"}, "to_the_nearest_other_copy_Å": "3.07 to 3.31", "mean_bader_charge_e": -1.92, "work_function_eV": 3.52, "largest_move_of_a_slab_atom_Å": 1.49, "the_last_copy_is_bonded": "C to 1 Al", "the_last_copy's_wavenumbers_cm-1": "57 81 222 257 381 633 647 2001 3351", "structure_Å": "C 7.12 1.87 -0.34; C 6.59 2.36 0.96; H 6.92 1.80 1.85; C 5.00 -0.76 0.28; C 4.05 0.02 1.18; H 4.29 -0.02 2.26; C 3.53 9.21 2.47; C 3.50 8.52 3.48; H 3.46 7.91 4.36; C 9.37 9.10 2.49; C 9.19 8.24 3.36; H 9.10 7.60 4.22; C 9.68 2.89 2.72; C 9.34 3.26 3.84; H 9.03 3.59 4.81; C 7.32 7.80 -0.05; C 6.43 8.50 0.96; H 6.42 8.06 2.00; C 3.78 3.24 2.74; C 3.80 2.56 3.76; H 3.82 1.96 4.64; C 10.97 11.33 0.30; C 10.05 12.25 1.03; H 10.02 12.16 2.14; C 7.34 5.90 2.64; C 6.58 5.17 3.29; H 5.93 4.60 3.94; C 1.16 11.99 2.49; C 0.46 11.36 3.30; H -0.13 10.89 4.06; C 5.07 5.22 0.26; C 4.11 6.09 1.09; H 4.39 6.16 2.16; C 1.04 1.76 -0.13; C 0.23 2.47 0.92; H 0.63 2.42 1.96; C 1.28 7.84 -0.11; C 0.45 8.52 0.95; H 0.50 8.07 1.96; C 10.55 6.00 -0.63; C 10.11 6.16 0.84; H 10.79 5.72 1.59; C 1.28 6.00 2.68; C 0.70 5.55 3.66; H 0.20 5.12 4.50; C 6.85 11.31 2.92; C 7.18 11.94 3.91; H 7.48 12.50 4.78"}}], "denser_layers": "With 17 copies DFT's relaxations left no such layer: one of the slab's atoms left its site (6 starts); two copies came within bonding distance (1 start). So the last row is where the search ended, and a real layer may saturate before or after it.", "unevenness": "In rev-vdW-DF2 these counts lie above patches of a thinner and a denser layer: 6 (0.33 eV a cell), 10 (0.42 eV a cell). Either the copies gather into islands, or the denser layer rebuilds the face, or the cell or the search missed a lower arrangement.", "doubts": ["Some of these results are doubtful; see the notes after them."], "notes_on_the_results": {"doubts": ["With 4, 6, 8, 9, 10, 12, 14, 16 in the cell, atoms of the slab move by up to 1.7 Å, which the listed structures don't show. So those energies include a lifting of atoms or a rebuilding of the face, which wasn't searched for itself. They can lie several eV a cell above the lowest, so no further copy's energy is listed between such a row and the next.", "With 8, 10 in the cell, the slab's top atoms have slid sideways together, by up to 0.4 Å. Whether a thicker slab would do so wasn't tested."]}, "run_times": ["a search for a fragment's layers with the learned potential PET-MAD (148 atoms): 4,501 s on 16 vCPUs (AMD EPYC).", "anneals by molecular dynamics, and relaxations with a learned potential, and not DFT, 10 runs (91 to 139 atoms): 111 to 141 s each on one shared H100.", "relaxations with a learned potential, and not DFT, 10 runs (91 to 139 atoms): 1 to 5 s each on one shared H100.", "rev-vdW-DF2 relaxation of a slab in our DFT code, 45 runs (88 to 139 atoms): 45 to 1,035 s each on 16 vCPUs (AMD EPYC).", "rev-vdW-DF2 single point on a slab in our DFT code, with a search for lower electronic states, 11 runs (88 to 136 atoms): 29 to 379 s each on 16 vCPUs (AMD EPYC).", "r²SCAN+rVV10 single point on a slab in our DFT code, with a search for lower electronic states, 10 runs (88 to 136 atoms): 112 to 229 s each on 16 vCPUs (AMD EPYC).", "optB88-vdW single point on a slab in our DFT code, with a search for lower electronic states, 10 runs (88 to 136 atoms): 32 to 59 s each on 16 vCPUs (AMD EPYC).", "RPBE single point on a slab in our DFT code, with a search for lower electronic states, 10 runs (88 to 136 atoms): 34 to 63 s each on 16 vCPUs (AMD EPYC).", "rev-vdW-DF2 force constants of an adsorbate by finite differences in our DFT code, 9 runs (91 to 136 atoms): 375 to 639 s each on 16 vCPUs (AMD EPYC)."]}